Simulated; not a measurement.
{"formula": "Ca2CuO3", "space_group": "Immm", "property": "relaxed structure and ground state", "method": {"name": "r²SCAN+D4", "program": "dft", "in_general": "The crystal is relaxed with density functional theory in a plane-wave PAW code, using r²SCAN+D4, with spin. That is r²SCAN, a meta-GGA functional, with the D4 correction for dispersion forces. DFT starts from a learned potential's guess (PET-MAD or PET-OMat) where that lies near the starting structure, and from the starting structure too where the guess goes far. A few collinear magnetic orders are tried wherever a moment survives, and the relaxation keeps the starting symmetry unless such an order lowers it. All this is at 0 K, for perfectly ordered crystals, without zero-point energy, spin–orbit coupling or a Hubbard U. D4 adds an attraction between pairs of atoms, whose strength goes by their elements, their numbers of neighbours and their estimated charges, and a term for triples. For many elements the pairs' strength can change abruptly with the number of neighbours, which put steps of up to 40 meV per atom in the energies of their measured crystals as we scaled the cells. Such steps turned up with Be, Na, Mg, K, Ca, Cr, Mn, Fe, Co, Ni, Rb, Sr, Tc, Ru, Pd, In, Sn, Cs, Ba, Eu, Re, Os, Tl and Pb, though seldom with some of them. Smaller ones, of up to about 7 meV per atom, also turned up with some of the other elements, most often Mo and W."}, "notes": ["The dispersion term of r²SCAN+D4 can change abruptly with an atom's number of neighbours. As we scaled measured crystals' cells, this put steps of up to 25 meV per atom in the energies of some with Ca. We didn't check this crystal or its elements' references for such a step. One could make its cell and energy wrong."], "values": {"volume_Å3_per_atom": 12.3, "density_g_per_cm3": 4.31, "formation_energy_eV_per_atom": -2.444, "band_gap_eV": 1.14, "least_direct_gap_eV": 1.35, "magnetic_order": "antiferromagnetic", "net_spin_moment_μB_per_formula_unit": 0.0, "largest_atomic_spin_moment_μB": 0.48}, "structure": {"cell": {"a": 3.234, "b": 3.766, "c": 12.118}, "sites": [["Ca", "4i", 0, 0, 0.3504], ["Cu", "2a", 0, 0, 0], ["O", "2d", 0.5, 0, 0.5], ["O", "4i", 0, 0, 0.1605]], "relaxed_in": "r²SCAN+D4", "starting_structure": "a measured one from the Crystallography Open Database", "before_relaxation": {"space_group": "Immm", "cell": {"a": 3.259, "b": 3.779, "c": 12.239}, "sites": [["Ca", "4i", 0, 0, 0.35], ["Cu", "2a", 0, 0, 0], ["O", "2d", 0.5, 0, 0.5], ["O", "4i", 0, 0, 0.16]]}}, "measured": ["Measured at an unlisted temperature: a = 3.259 Å, b = 3.779 Å and c = 12.239 Å (Teske and Müller-Buschbaum, Zeitschrift für anorganische und allgemeine Chemie, 1971; COD 2002257). The relaxed volume is 2.1% smaller. In the measured cell, the relaxed fractional coordinates put every atom within 0.01 Å of its measured place."], "notes_on_the_results": {"notes": ["Relaxed Ca₂CuO₃: space group Immm, 6 atoms in the primitive cell, 12.30 Å³ per atom, 4.31 g/cm³", "Neighbours: Ca has 7 O (1 at 2.30, 2 at 2.43 and 4 at 2.49 Å). Cu has 4 O (2 at 1.88 and 2 at 1.95 Å) [CuO₄ square]. O1 has 2 Cu at 1.88 Å (180° apart) and 4 Ca at 2.43 Å. O2 has 1 Cu at 1.95 Å and 5 Ca (1 at 2.30 and 4 at 2.49 Å). The shortest Ca–Cu distance is 3.07 Å, Ca–Ca 3.23 Å and Cu–Cu 3.23 Å.", "Formation energy: −2.444 eV per atom, from fcc Ca (space group Fm-3m), fcc Cu (space group Fm-3m) and O₂ molecules.", "Magnetism: antiferromagnetic, with no net moment. Spins are opposed in all of the Cu–Cu pairs at 3.23 Å and in all at 3.77 Å. The spins form alternating (110) layers, 2.5 Å apart. The pairs that O bridges at over 140° are Cu–O–Cu at 3.77 Å (180°), all opposed. The moments within atomic spheres, whose radii are about 0.4 of each atom's shortest bond and so grow with it, are Cu ±0.48, O2 ±0.08 μB.", "This is the lowest state found from nine collinear starts. On the structure relaxed from parallel spins, rougher runs with fewer k-points give the states these energies in meV per Cu, by the share of Cu–Cu pairs that are opposed: this order (all at 3.23 Å and all at 3.78 Å), −93; half at 3.23 Å and all at 3.78 Å, −92; none at 3.23 Å and all at 3.78 Å, −91; no moments, 0. With each relaxed and with the full k-points, this state lies 85 meV per Cu below the state without moments. In the list, the state at 0 is a metal.", "Band gap (r²SCAN+D4): 1.14 eV, indirect. The least direct gap is 1.35 eV. That is in the zone of the magnetic cell, which is twice as large as the crystal's primitive cell and folds its bands."]}, "run_times": {"this_calculation": ["r²SCAN+D4 single point, 12 runs: from 4 s (6 atoms, 243 k-points, light settings) to 9 s (12 atoms, 144 k-points, spin-polarised, light settings) on 4 vCPUs (AMD EPYC), summing to 71 s.", "r²SCAN+D4 single point, 2 runs (spin-polarised): 8 s (12 atoms, 288 k-points) and 12 s (24 atoms, 84 k-points, light settings) on 16 vCPUs (AMD EPYC).", "r²SCAN+D4 relaxation (6 atoms, 480 k-points, 6 steps): 9 s on 4 vCPUs (AMD EPYC).", "r²SCAN+D4 relaxation, 4 runs (spin-polarised, 6 steps): from 5 s (12 atoms, 60 k-points) to 8 s (6 atoms, 480 k-points) on 16 vCPUs (AMD EPYC), summing to 26 s.", "r²SCAN+D4 single point with band energies, 2 runs (12 atoms, 288 k-points, spin-polarised): 11 s (bands at 54 k-points) and 19 s (bands at 151 k-points) on 16 vCPUs (AMD EPYC).", "Together these used 26 vCPU-minutes."]}}